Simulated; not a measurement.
{"formula": "LaTa2O5N", "space_group": "P2_1", "property": "effective masses", "method": {"name": "r²SCAN without spin–orbit coupling or phonons, as the bare bands' conductivity masses, averaged over each edge's carriers at 300 K", "program": "The DFT code and BoltzTraP2 26.3.1", "known_error": "We have no test on bands as narrow as its holes', whose masses depend strongly on the functional, and whose real carriers often hop as small polarons, while in our tests the electrons' masses of 12 semiconductors were 8% off HSE06's."}, "notes": ["A carrier's mass is the harmonic mean over directions.", "The distance to the next band is the least at one k-point, among the states within 0.1 eV of the edge.", "Spin–orbit coupling on its heavy atoms can change the masses markedly.", "Coordinates of k are in the reciprocal axes of the conventional cell.", "The remaining notes are on the crystal's structure and ground state.", "The gap in r²SCAN is typically 20 to 30% too narrow, by our tests."], "structure": {"cell": {"a": 5.508, "b": 11.182, "c": 7.665, "beta": 90.1}, "sites": [["La", "2a", 0.2038, 0, -0.0008], ["La", "2a", 0.2912, 0.9258, 0.5009], ["Ta", "2a", 0.2072, 0.3189, 0.2525], ["Ta", "2a", 0.2222, 0.3249, 0.747], ["Ta", "2a", 0.2864, 0.6178, 0.7436], ["Ta", "2a", 0.2912, 0.61, 0.253], ["O", "2a", 0.0248, 0.496, 0.2853], ["O", "2a", 0.0307, 0.4921, 0.7165], ["O", "2a", 0.1059, 0.3474, 0.9994], ["O", "2a", 0.1199, 0.7556, 0.2987], ["O", "2a", 0.2089, 0.6099, 0.0012], ["O", "2a", 0.3789, 0.1739, 0.1916], ["O", "2a", 0.3818, 0.1762, 0.809], ["O", "2a", 0.3998, 0.5907, 0.4989], ["O", "2a", 0.4749, 0.4468, 0.2139], ["O", "2a", 0.4885, 0.4375, 0.788], ["N", "2a", 0.1245, 0.7603, 0.6997], ["N", "2a", 0.2979, 0.3216, 0.5008]], "relaxed_in": "r²SCAN", "starting_structure": "a calculated one from the Materials Project"}, "values": {"electron_mass_mₑ": 1.2, "electron_masses_by_direction_mₑ": {"at 2° from the normal to the ab plane": 0.6, "along b": 1.6, "at 2° from a": 5.7}, "electron_density_of_states_mass_mₑ": 1.7, "effective_density_of_conduction_states_at_300_K_per_cm3": 5.3e+19, "conduction_bottom_at": "Γ", "distance_to_the_next_conduction_band_eV": 0.16, "hole_mass_mₑ": 5.3, "hole_masses_by_direction_mₑ": {"at 9° from c": 2.8, "along b": 7.2, "at 9° from the normal to the bc plane": 15}, "hole_density_of_states_mass_mₑ": 5.0, "effective_density_of_valence_states_at_300_K_per_cm3": 2.8e+20, "valence_top_at": "zone-boundary point k = (0, 0, 0.5)", "distance_to_the_next_valence_band_eV": 0.0}, "ground_state": {"method": "r²SCAN", "program": "dft", "energy_above_hull_meV_per_atom": 26, "magnetic_order": "none"}, "run_times": {"this_property": ["r²SCAN single point with band energies, 6 runs (36 atoms, 24 k-points): from 19 s (bands at 38 k-points) to 3.0 min (bands at 320 k-points) on 16 vCPUs (AMD EPYC), summing to 9.6 min.", "BoltzTraP2, band interpolation and Boltzmann transport (36 atoms, 8 bands, 553 irreducible k-points): 19 s on 4 vCPUs (AMD EPYC).", "Together these used 2.6 vCPU-hours."]}}